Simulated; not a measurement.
{"series": "A molecule breaks one of a surface atom's bonds (the proton's relay: none; the surface: Si₀.₅Ge₀.₅(100)-(2×1), with one F on each dimer atom; the site: 1; the bond: to *Ge (a back bond); the atom's end groups: F₂; the atom's bonds to the solid: 2; the earlier steps: 1 × F₂)", "what_changes": "the etchant", "about": "These values are gathered from the members' own records, and the series may have further members that aren't given here. A pair of members is compared in the methods that have both. The methods disagree on it if two put it in opposite orders, each by more than any stated margin, and it's otherwise too close to tell if one is within that margin. Signs are counted likewise. A percentage is null where the mean size is within the margin. Agreement between methods doesn't show that they're right.", "quantities": [{"quantity": "the adsorption energy, in eV", "methods_and_checks": [{"for": ["F₂"], "about": "Plane-wave PAW DFT on slabs in the DFT code, with no zero-point terms. A learned potential proposed the structures, r²SCAN+rVV10 converged them, and any other method is a single point on those. Where 17 saddles from the same search were set against experiments, mostly for small molecules on silicon and metals, r²SCAN+rVV10's energy from the gas was off by 0.38 eV on average (70% of their mean size), and too low in 16. Against seven measured activation energies of eliminations from silanes, halodisilanes and germanes in the gas, r²SCAN+rVV10 with zero-point terms was off by 0.18 eV on average (8%), and missed our mark on the changes between like reactions (0.28 eV off, or about 100% of their mean size). On those molecules ωB97M-V (7%) and CCSD(T) (5%) met our marks. The highest step of one atom's removal didn't predict the measured activation energies of eight whole etches of Si and SiO₂, and missed our mark. Three of those, all by halogens or their atoms, had a stage for which no path to a stable product was found, and the other five were off by 0.8 eV on average (about 80%). RPBE has no dispersion term, so can put a state that dispersion binds, as it does a large adsorbed molecule, far too high. The methods' agreement is therefore also counted without it."}, {"for": ["HF"], "about": "Plane-wave PAW DFT on slabs in the DFT code, with no zero-point terms. A learned potential proposed the structures, r²SCAN+rVV10 converged them, and any other method is a single point on those. Where 17 saddles from the same search were set against experiments, mostly for small molecules on silicon and metals, r²SCAN+rVV10's energy from the gas was off by 0.38 eV on average (70% of their mean size), and too low in 16. Against seven measured activation energies of eliminations from silanes, halodisilanes and germanes in the gas, r²SCAN+rVV10 with zero-point terms was off by 0.18 eV on average (8%), and missed our mark on the changes between like reactions (0.28 eV off, or about 100% of their mean size). On those molecules ωB97M-V (7%) and CCSD(T) (5%) met our marks. The highest step of one atom's removal didn't predict the measured activation energies of eight whole etches of Si and SiO₂, and missed our mark. Three of those, all by halogens or their atoms, had a stage for which no path to a stable product was found, and the other five were off by 0.8 eV on average (about 80%). RPBE has no dispersion term, so can put a state that dispersion binds, as it does a large adsorbed molecule, far too high. The methods' agreement is therefore also counted without it. A value “on a cluster” is a hybrid's on the slab, corrected to the named method on a cluster that is cut from it, and so isn't independent of that hybrid's."}], "members": [{"member": "F₂", "note": "Its own record lists a doubt. A search for the etchant's first reaction there has a record of its own.", "r²SCAN+rVV10": -0.2, "HSE06-D3(BJ)": 0.01, "rev-vdW-DF2": -0.09, "RPBE": 0.24, "ωB97M-V": -0.09}, {"member": "HF", "note": "Its own record lists a doubt.", "r²SCAN+rVV10": -0.56, "CCSD(T) on a cluster": -0.5, "HSE06-D3(BJ)": -0.43, "rev-vdW-DF2": -0.46, "RPBE": -0.05, "ωB97M-V": -0.55}], "agreement": {"margin": 0.03, "all methods but RPBE and CCSD(T) on a cluster": {"on_each_member's_sign": {"agree": 1, "disagree": 0, "too_close_to_tell": 1}, "on_each_pair's_order": {"agree": 1, "disagree": 0}}, "all methods": {"on_each_member's_sign": {"agree": 1, "disagree": 1}, "on_each_pair's_order": {"agree": 1, "disagree": 0}}, "HSE06-D3(BJ) against r²SCAN+rVV10": {"on_each_member's_sign": {"agree": 1, "disagree": 0, "too_close_to_tell": 1}, "on_each_pair's_order": {"agree": 1, "disagree": 0}, "mean_difference": 0.17, "mean_absolute_difference_as_percent_of_the_mean_size": 44.7, "mean_absolute_difference_in_changes_between_members_as_percent_of_their_mean_size": 22.2}, "rev-vdW-DF2 against r²SCAN+rVV10": {"on_each_member's_sign": {"agree": 2, "disagree": 0}, "on_each_pair's_order": {"agree": 1, "disagree": 0}, "mean_difference": 0.105, "mean_absolute_difference_as_percent_of_the_mean_size": 27.6, "mean_absolute_difference_in_changes_between_members_as_percent_of_their_mean_size": 2.8}, "ωB97M-V against r²SCAN+rVV10": {"on_each_member's_sign": {"agree": 2, "disagree": 0}, "on_each_pair's_order": {"agree": 1, "disagree": 0}, "mean_difference": 0.06, "mean_absolute_difference_as_percent_of_the_mean_size": 15.8, "mean_absolute_difference_in_changes_between_members_as_percent_of_their_mean_size": 27.8}, "RPBE against r²SCAN+rVV10": {"on_each_member's_sign": {"agree": 1, "disagree": 1}, "on_each_pair's_order": {"agree": 1, "disagree": 0}, "mean_difference": 0.475, "mean_absolute_difference_as_percent_of_the_mean_size": 125.0, "mean_absolute_difference_in_changes_between_members_as_percent_of_their_mean_size": 19.4}}}, {"quantity": "the reaction energy, in eV", "methods_and_checks": [{"for": ["F₂"], "about": "Plane-wave PAW DFT on slabs in the DFT code, with no zero-point terms. A learned potential proposed the structures, r²SCAN+rVV10 converged them, and any other method is a single point on those. Where 17 saddles from the same search were set against experiments, mostly for small molecules on silicon and metals, r²SCAN+rVV10's energy from the gas was off by 0.38 eV on average (70% of their mean size), and too low in 16. Against seven measured activation energies of eliminations from silanes, halodisilanes and germanes in the gas, r²SCAN+rVV10 with zero-point terms was off by 0.18 eV on average (8%), and missed our mark on the changes between like reactions (0.28 eV off, or about 100% of their mean size). On those molecules ωB97M-V (7%) and CCSD(T) (5%) met our marks. The highest step of one atom's removal didn't predict the measured activation energies of eight whole etches of Si and SiO₂, and missed our mark. Three of those, all by halogens or their atoms, had a stage for which no path to a stable product was found, and the other five were off by 0.8 eV on average (about 80%). RPBE has no dispersion term, so can put a state that dispersion binds, as it does a large adsorbed molecule, far too high. The methods' agreement is therefore also counted without it."}, {"for": ["HF"], "about": "Plane-wave PAW DFT on slabs in the DFT code, with no zero-point terms. A learned potential proposed the structures, r²SCAN+rVV10 converged them, and any other method is a single point on those. Where 17 saddles from the same search were set against experiments, mostly for small molecules on silicon and metals, r²SCAN+rVV10's energy from the gas was off by 0.38 eV on average (70% of their mean size), and too low in 16. Against seven measured activation energies of eliminations from silanes, halodisilanes and germanes in the gas, r²SCAN+rVV10 with zero-point terms was off by 0.18 eV on average (8%), and missed our mark on the changes between like reactions (0.28 eV off, or about 100% of their mean size). On those molecules ωB97M-V (7%) and CCSD(T) (5%) met our marks. The highest step of one atom's removal didn't predict the measured activation energies of eight whole etches of Si and SiO₂, and missed our mark. Three of those, all by halogens or their atoms, had a stage for which no path to a stable product was found, and the other five were off by 0.8 eV on average (about 80%). RPBE has no dispersion term, so can put a state that dispersion binds, as it does a large adsorbed molecule, far too high. The methods' agreement is therefore also counted without it. A value “on a cluster” is a hybrid's on the slab, corrected to the named method on a cluster that is cut from it, and so isn't independent of that hybrid's."}], "members": [{"member": "F₂", "note": "Its own record lists a doubt. A search for the etchant's first reaction there has a record of its own. It's to the lowest product found. The first search's product gives -6.10 eV in r²SCAN+rVV10. In the lowest product one of the etchant's atoms bridges two others.", "r²SCAN+rVV10": -6.23, "HSE06-D3(BJ)": -5.89, "rev-vdW-DF2": -5.81, "RPBE": -5.2, "ωB97M-V": -6.24}, {"member": "HF", "note": "Its own record lists a doubt.", "r²SCAN+rVV10": -0.11, "CCSD(T) on a cluster": 0.01, "HSE06-D3(BJ)": 0.13, "rev-vdW-DF2": 0.03, "RPBE": 0.34, "ωB97M-V": -0.07}], "agreement": {"margin": 0.03, "all methods but RPBE and CCSD(T) on a cluster": {"on_each_member's_sign": {"agree": 1, "disagree": 1}, "on_each_pair's_order": {"agree": 1, "disagree": 0}}, "all methods": {"on_each_member's_sign": {"agree": 1, "disagree": 1}, "on_each_pair's_order": {"agree": 1, "disagree": 0}}, "HSE06-D3(BJ) against r²SCAN+rVV10": {"on_each_member's_sign": {"agree": 1, "disagree": 1}, "on_each_pair's_order": {"agree": 1, "disagree": 0}, "mean_difference": 0.29, "mean_absolute_difference_as_percent_of_the_mean_size": 9.1, "mean_absolute_difference_in_changes_between_members_as_percent_of_their_mean_size": 1.6}, "rev-vdW-DF2 against r²SCAN+rVV10": {"on_each_member's_sign": {"agree": 1, "disagree": 0, "too_close_to_tell": 1}, "on_each_pair's_order": {"agree": 1, "disagree": 0}, "mean_difference": 0.28, "mean_absolute_difference_as_percent_of_the_mean_size": 8.8, "mean_absolute_difference_in_changes_between_members_as_percent_of_their_mean_size": 4.6}, "ωB97M-V against r²SCAN+rVV10": {"on_each_member's_sign": {"agree": 2, "disagree": 0}, "on_each_pair's_order": {"agree": 1, "disagree": 0}, "mean_difference": 0.015, "mean_absolute_difference_as_percent_of_the_mean_size": 0.8, "mean_absolute_difference_in_changes_between_members_as_percent_of_their_mean_size": 0.8}, "RPBE against r²SCAN+rVV10": {"on_each_member's_sign": {"agree": 1, "disagree": 1}, "on_each_pair's_order": {"agree": 1, "disagree": 0}, "mean_difference": 0.74, "mean_absolute_difference_as_percent_of_the_mean_size": 23.3, "mean_absolute_difference_in_changes_between_members_as_percent_of_their_mean_size": 9.5}}}]}